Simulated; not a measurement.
{"film": "RuAl", "face": "RuAl(100)", "precursor": "RuCp2", "co_reactants": ["Al(CH3)3"], "abbreviations": {"CpH": "cyclopentadiene, C5H6", "Cp": "cyclopentadienyl, C5H5"}, "about": "A calculated cycle of thermal atomic layer deposition (ALD), in growth on one face of the film itself, so it says nothing of nucleation on another material. Its values are calculated, and use a measurement only where they say so. The precursor and the process may never have been tried, and volatility wasn't calculated. * marks an adsorbed species, (g) a gas and (s) a solid. Formulas show which atoms are joined, and no multiple bonds.", "caveat": "In rev-vdW-DF2's tests of this slab with Cl, CO and an adatom, a finer k-mesh than the energies' moved an energy of adsorption by up to 0.02 eV (0.9%), a wider cell (where the site was the same) by 0.02 eV (0.9%), and more held layers by 0.02 eV (1.2%), where the percentages are of those energies' mean size.", "series": ["Thermal ALD on RuAl(100) with Al(CH3)3, in which the metal's precursor changes", "Thermal ALD on RuAl(100) from RuCp2, in which the co-reactant changes", "Thermal ALD from RuCp2 and Al(CH3)3, in which the film or its face changes"], "conditions": "RuCp2 at 10 Pa for 2 s, then Al(CH3)3 at 100 Pa for 10 s, each followed by 5 s in vacuum. Single Al(CH3)3 units are in equilibrium with larger molecules, which are taken to land as such units with no barrier.", "method": {"slab": "The slab was cut from the crystal at rev-vdW-DF2's lattice (a = 2.993 Å), and is 8.8 Å thick, with its lowest 57% of atoms held and Al outermost. In rev-vdW-DF2 it had the lowest surface energy of 8 endings of 5 low-index faces that aren't polar, each in its smallest cell, at chemical potentials midway between those of the film's equilibria with its two neighbouring solids.", "dft": "Plane-wave PAW DFT in our DFT code. Each adsorbed fragment and each step was calculated alone on a slab about 11 to 14 Å wide. Learned potentials proposed poses and paths, and rev-vdW-DF2 gave the structures and the adsorbates' harmonic vibrations. r²SCAN+rVV10, optB88-vdW and RPBE are single points on those. optB88-vdW is close kin to rev-vdW-DF2, so their agreement shows little. RPBE has no dispersion, and can leave a molecule unbound on those structures, which acts as a false barrier to its landing, so its kinetics means little for bulky precursors.", "network": "The steps were listed by rule: the loss of each ligand, the scissions of small fragments, chosen transfers of H and of ligands, and the ways to volatile products. A step outside that list may be faster. A metal complex or silane that any of our cycles doses is taken only in the pose in which it lands, even where a step makes it on the face. Some have a form that is lower by 0.2 to about 2 eV, so such a step can be far too slow. A larger ligand breaks down only by the one or two routes that a rough search with the learned potential PET-MAD found easiest, and takes H in one order. That choice matters: for one Ru precursor, adding other cycles' carbon fragments cut the growth 7 to 600 times, and the precursor's own deposition thousands of times. The co-reactant by itself runs on all this cycle's steps, which depend on the precursor's ligands, so its own deposit, and whether growth counts as self-limited, can differ greatly between cycles on one face.", "rates": "Harmonic transition-state theory, on the adsorbates' own modes less a saddle's lowest, with those under 50 cm⁻¹ raised to that, and ideal gases with their full entropy. There's no tunnelling, and equivalent paths count once. Diffusion and a molecule's landing in its adsorbed state are assumed to have no barrier. An atom joins or leaves a solid, with no barrier, as a bare adatom. On a flat face a lone one usually lies well above the solid, so the last ligand may leave more easily at a real step or island. A metal atom can also do so with one of the face's O, as at a kink, and in a further run with one halogen. Either can give etching, which may or may not be real. Where DFT's layers of a compound film's own elements, or of Al or Zn, gather into islands, atoms also pass straight between those and the solids, which can speed etching as well as growth, though a step's values are a lone adatom's. Other atoms first have to leave theirs.", "simulation": "Our own mean-field rate equations, with 15 sites a nm² and nothing fitted to measurements, ran from the clean face for up to 100 cycles. Residues can go on building up for thousands, so even a growth that isn't marked as still changing may later fall, or stop. By-products never return, one with a metal, Si or B but no C or H leaves no faster than its vapour pressure in that functional allows (where it isn't also a reactant, and the calculated solids and 100 Pa of O2 can make it up; RPBE's is often many powers of ten above the others', and can give false etching), and the face keeps its structure. In a cycle, residues stay on top and block the face, and a solid that their chemical potentials favour is only noted. The precursor was also run by itself, on the steps that all its cycles on this face share, and once more with its metal's carbides, nitrides, oxides and phosphides free to grow and one atomic layer of the film within reach. Any carbon of its own can also become graphite, with no barrier, in a third such run, and in no other. In those three its own O, and its N except on a nitride, are crowded as its other fragments are. No other solid has a surface of its own, so the model can miss the growth of an oxide that ends a real window. The cycles ended sooner only where they repeated exactly, or were very slow to integrate. Any others are marked as still changing if their deposit varied by over 5% plus 0.005 atoms a nm² in the last 30, unless they swing. A swing's mean can depend on the time steps. The metal and each calculated compound of the film's two elements can grow, with no barrier to nucleation or to mixing, though a bare metal atom reaches a compound only through its pure solid, and one atomic layer of the earlier film can react in each cycle, or in the whole of a reactant's run by itself. Many windows rest on that depth. Bare foreign adatoms that are under 1e-20 a site name no solid, unless the face also holds islands of them, or bare carbon chains.", "crowding": "A fragment's binding weakens as in DFT's layers of it, or of one with the same two or more atoms other than H, and steeply beyond the densest, which a small cell can make too sharp for a large ligand. Any other, and NH3, is raised by the layer's spreading pressure times its van der Waals footprint, and if it's volatile by at most its binding. Any attraction in DFT's layers is left out, unless single atoms gather into islands. A gas with a calculated vapour pressure counts as volatile above 1e-4 Pa, a sharp switch that can itself start or stop the growth. Only this cycle's own layers lend their curves, so another cycle on this face may crowd the same fragment differently. A molecule that may lie on top of the layer takes almost no room, so one that evaporates slowly can pile up past a layer. A metal complex's saddle is raised as its reactants are, and any other by the mean of its two sides. There are no hydrogen bonds between unlike species, so NH3 and H2O are hindered too much. In 5678 of our rev-vdW-DF2 calculations of a fragment or a saddle in a layer of another, made after this rule was chosen, the mean rise was 0.52 eV, and 0.80 eV by this rule, whose mean error was 0.50 eV (77% of the rises' mean size). 40% of those layers were of O, CO, Cl or F, and 75% on pure metals. A full layer can jam, since a step's products need their whole size in it, which can give a false lack of growth. Growth can be very sensitive to those sizes: making one residue 7% smaller cut one cycle's a hundredfold, and giving fragments that differ only in H their own sizes, in place of one, moved some onsets by over 200 K, in several functionals alike. The model also assumes that H crowds only H, that bare metal atoms crowd only each other, that a co-reactant's own O, N, halogen, Si, B, Al or Zn species crowd only each other (but for O beside a halide or oxide precursor), and that all the rest crowd each other. In DFT's layers those groups do crowd each other. The assumption stands in for a real layer's defects and for reactions on top of it, so the groups' amounts can add up to more than a real face holds. One further run has a single group. Where a layer was calculated in two cells, and its lone fragment binds more strongly in the wider one than in the narrower, that gain is left out, as is any smaller repulsion."}, "checks_against_measurements": ["This model missed our pass mark against published processes (70% of each outcome right, and temperatures within 50 K, better than guessing their median and 75% in order). So did an earlier version, whose cases guided its changes. It ran at its own doses, on flat faces, and is fitted to no case, but wasn't built blind to any. Growth counted, self-limited or not, at any temperature that the paper tried, unless one foreign solid stayed favoured. The figures are rev-vdW-DF2's. Its new cases are too few for a pass. Of 6 processes that grew the metal, it grew it in 3, but all of those are just old cases with one more dose. In 6 that grew an oxide or a nitride, it grew no metal, but nothing else either. For 7 precursors, its temperatures of decomposition were a mean 219 K from the published ones (42% of the absolute temperature; +162 K with its sign), or 120 K (23%; +40 K) if their carbon can become graphite, against 85 K for guessing their median. Many of the published ones are only upper bounds, and one is disputed. On the old cases, which are no test of the changes, it grew the metal in 19 of the 24 that did (RPBE in 4, and rev-vdW-DF2 in 2 if every adsorbate crowds every other), and wrongly in 3 of the 11 that didn't. It was off by 78 K (16%; +58 K) in 18 lowest reported temperatures of growth, against 47 K for guessing, and by 267 K (50%; +255 K) in 8 of decomposition, or 126 K (24%; +37 K) with graphite, against 86 K. Temperatures outside 50 to 650 °C count as those ends, and without graphite 9 of the 15 precursors didn't decompose below 650 °C. Most of the processes that grew the metal burn the ligands of Ru, Rh or Ir, and none confirms the model's growth from a chloride, or of a silicide or an aluminide.", "Against the tabulated enthalpies of 26 whole reactions of 12 precursors (halides, carbonyls and RuO₄), for each molecule of precursor, the mean absolute error was 1.57 eV (47% of the mean size) in rev-vdW-DF2, 1.59 (47%) in r²SCAN+rVV10, 1.94 (57%) in optB88-vdW and 1.76 (52%) in RPBE. Every one was too far uphill in every method, so the methods' spread doesn't show this error. VASP repeated three of them in all but RPBE, and was a further 0.05 to 0.36 eV uphill (2% to 13% of the error). In rev-vdW-DF2, 93 differences between them of over 0.3 eV (5.1 on average) were 15% off, and 95% had the right sign. So rev-vdW-DF2 missed our pass mark (0.5 eV and 15%). For 3 that burn two precursors' ligands, the mean absolute error was 5.53 eV (8.9% of the mean size) in rev-vdW-DF2, 4.46 (7.1%) in r²SCAN+rVV10, 5.67 (9.1%) in optB88-vdW and 4.88 (7.8%) in RPBE. So rev-vdW-DF2 missed our pass mark (the same).", "Against 15 barriers of small molecules on Ru, Rh, Ir and NiAl, derived from measurements (three are those of functionals that match molecular beams, one of them RPBE), the mean absolute error was 0.41 eV (46% of the mean size) in rev-vdW-DF2, 0.50 (55%) in r²SCAN+rVV10, 0.35 (39%) in optB88-vdW and 0.16 (18%) in RPBE. On average rev-vdW-DF2 put the 7 from the gas 0.56 eV (77%) too low, the 5 splittings on the surface 0.29 eV (31%) too low and the 3 recombinations 0.28 eV (22%) too high. In rev-vdW-DF2, 29 differences between them of over 0.2 eV (0.87 on average) were 58% off, and 86% had the right sign. So rev-vdW-DF2 missed our pass mark (0.2 eV and 25%, with differences under 50% off and 85% right in sign). RPBE met it. Trends between faces are barely tested. No measured case had a halogen, a precursor or a large ligand, or was on Mo or a silicide.", "Against 9 binding energies of H, O and small molecules on Ru, Rh and Ir, derived from measurements, the mean absolute error was 0.33 eV (29% of the mean size) in rev-vdW-DF2, 0.49 (43%) in r²SCAN+rVV10, 0.33 (29%) in optB88-vdW and 0.29 (25%) in RPBE. In rev-vdW-DF2, all of them were too strong. RPBE's error is mostly that of NH₃ and two alkanes, which it binds too weakly or not at all. In rev-vdW-DF2, 7 differences between them of over 0.2 eV (0.61 on average) were 25% off, and 100% had the right sign. So rev-vdW-DF2 missed our pass mark (0.2 eV and 25%, with differences under 50% off and 85% right in sign). Trends between faces are barely tested. No measured case had a halogen, a precursor or a large ligand, or was on Mo or a compound."], "this_network": {"fragments": 46, "steps": {"with a saddle": 60, "with no saddle on their lowest proposed path": 1, "with an estimated top": 1}, "layers": 11}, "how_steps_are_given": "Each functional's list is the reaction energy and the barrier (electronic, in eV), and log10 of the rate constant per second at 200, 300 and 400 °C. All are for the bare face, and count from reactants that lie apart, so crowding changes them. A rate is the constant times each reactant's coverage, and a landing's is for one site at its dose's pressure. The bonds and the prefactor are rev-vdW-DF2's, and the prefactor goes with the electronic barrier at 300 °C. The lists of fastest steps rank only scissions, chosen transfers and desorption, and not additions or most other reverse steps, which may be faster.", "cycle": {"simulation": "rev-vdW-DF2's at 400 °C", "outcome": "the cycles deposit an excess of the co-reactant's metal, with solid C favoured; the co-reactant by itself, from the clean face, goes on depositing its own metal", "route": "A closed route for one unit of film, which doesn't run at any useful rate. It's pieced together from the commonest steps in any of that simulation's cycles, with a preference for taking up a co-reactant and for ordinary by-products. It builds more of a large ligand than it takes up, by running that ligand's breakdown backwards. That is unlikely to be real, as the listed steps can make few other large molecules.", "net": {"reaction": "RuCp2(g) + 17/7 Al(CH3)3(g) → RuAl(s) + 10/7 Al(CH3)2Cp(g) + CpH(g) + 1/2 H2(g) + 16/7 CH4(g)", "electronic energy, and free energy at 200, 300 and 400 °C with each gas at 1 bar, in eV": {"rev-vdW-DF2": [-2.02, -2.8, -2.96, -3.11], "r²SCAN+rVV10": [-2.0, -2.78, -2.94, -3.09], "optB88-vdW": [-1.93, -2.71, -2.87, -3.02], "RPBE": [-1.69, -2.47, -2.63, -2.78]}, "agreement": "The functionals agree on the sign at 300 °C, where they differ by up to 0.33 eV, or 12% of its mean size.", "by_other_methods": {"about": "Enthalpy at 298 K, partly from measurement. The gases and the solid's free atoms are in each method, in Gaussians, with rev-vdW-DF2's vibrations. The atoms condense by their elements' measured enthalpies of sublimation (CRC Handbook, 2000), and a compound forms from its elements in rev-vdW-DF2. It has no spin–orbit coupling, whose lowering of a heavy atom would put deposition further downhill. No rate or simulation uses it. Against the tabulated enthalpies of 12 reductions of gaseous halides and oxides by H₂, the mean absolute error was 0.46 eV (20% of the mean size) in ωB97M-V, 0.55 (23%) in ωB97M(2) and 0.35 (15%) in CCSD(T). So ωB97M-V missed our pass mark (0.5 eV and 15%). On the 26 reactions by which the slabs' methods were checked, the mean absolute error was 0.72 eV (21% of the mean size) in ωB97M-V, 0.85 (25%) in ωB97M(2) and 0.32 (9.4%) in CCSD(T). On the 3 that burn ligands, the mean absolute error was 1.68 eV (2.7% of the mean size) in ωB97M-V, 1.68 (2.7%) in ωB97M(2) and 0.32 (2.1%) in CCSD(T) (on the 1 that gave a value). No scored case had Rh or Ir.", "enthalpy_at_25_°C_eV": {"CCSD(T)": -1.42, "ωB97M-V": -1.73, "ωB97M(2)": -1.03}}}, "doses": [{"dose": "RuCp2", "sum": "RuCp2(g) + Al* → RuAl(s) + CpH(g) + cyclo[CCCHCHCH]* + 1/2 H2(g)", "steps": [{"step": "RuCp2(g) → RuCp2*", "rev-vdW-DF2": [-0.54, 0.0, 3.7, 3.7, 3.6], "r²SCAN+rVV10": [-0.59, 0.0, 3.7, 3.7, 3.6], "optB88-vdW": [-0.62, 0.0, 3.7, 3.7, 3.6], "RPBE": [0.17, 0.17, -1.6, -1.0, -0.6]}, {"step": "RuCp2* → Ru(cyclo[CCHCHCHCH])(Cp)* + H*", "rev-vdW-DF2": [-1.51, 0.97, 3.4, 4.9, 6.0], "r²SCAN+rVV10": [-1.16, 1.03, 2.7, 4.4, 5.6], "optB88-vdW": [-1.61, 0.99, 3.2, 4.8, 5.9], "RPBE": [-0.8, 1.3, -0.1, 2.0, 3.6], "bonds_at_the_saddle": "C–H 1.74 Å", "log10_prefactor": 13.4}, {"step": "Ru(cyclo[CCHCHCHCH])(Cp)* → Ru(Cp)* + cyclo[CCHCHCHCH]*", "rev-vdW-DF2": [0.02, 0.68, 6.0, 7.3, 8.1], "r²SCAN+rVV10": [0.15, 0.73, 5.5, 6.8, 7.7], "optB88-vdW": [-0.06, 0.63, 6.6, 7.7, 8.5], "RPBE": [-0.24, 0.59, 7.0, 8.1, 8.8], "bonds_at_the_saddle": "Ru–C 3.15 Å", "log10_prefactor": 13.2}, {"step": "Ru(Cp)* → Ru* + (Cp)*", "note": "Its lowest proposed path only rose, with no saddle, so the barrier is a lower bound for that path.", "rev-vdW-DF2": [-2.0, 0.8, 2.7], "r²SCAN+rVV10": [1.77, 1.77, -5.0, -1.7, 0.6], "optB88-vdW": [1.34, 1.34, -0.5, 1.8, 3.5], "RPBE": [1.42, 1.42, -1.9, 0.7, 2.5], "log10_prefactor": 13.9}, {"step": "cyclo[CCHCHCHCH]* → cyclo[CCCHCHCH]* + H*", "rev-vdW-DF2": [-0.01, 1.63, -3.2, -0.4, 1.6], "r²SCAN+rVV10": [0.02, 1.61, -2.9, -0.2, 1.7], "optB88-vdW": [-0.06, 1.69, -3.8, -0.9, 1.1], "RPBE": [0.09, 1.88, -5.8, -2.6, -0.3], "bonds_at_the_saddle": "C–H 1.83 Å", "log10_prefactor": 13.9}, {"step": "(Cp)* + H* → CpH*", "rev-vdW-DF2": [-0.05, 0.77, 3.9, 5.2, 6.2], "r²SCAN+rVV10": [-0.12, 0.79, 3.7, 5.1, 6.1], "optB88-vdW": [-0.01, 0.77, 3.8, 5.2, 6.2], "RPBE": [0.07, 0.85, 3.0, 4.5, 5.6], "bonds_at_the_saddle": "C–H 1.69 Å", "log10_prefactor": 12.0}, {"step": "CpH* → CpH(g)", "rev-vdW-DF2": [1.52, 1.52, 2.3, 5.0, 6.9], "r²SCAN+rVV10": [1.43, 1.43, 3.2, 5.8, 7.5], "optB88-vdW": [1.57, 1.57, 1.6, 4.5, 6.5], "RPBE": [0.61, 0.61, 11.9, 13.0, 13.1], "log10_prefactor": 18.3}, {"step": "2 H* → H2*", "times": "1/2", "rev-vdW-DF2": [0.34, 1.19, 0.7, 2.8, 4.3], "r²SCAN+rVV10": [0.15, 1.0, 2.8, 4.5, 5.8], "optB88-vdW": [0.44, 1.35, -1.0, 1.4, 3.2], "RPBE": [0.33, 1.31, -0.6, 1.8, 3.5], "bonds_at_the_saddle": "H–H 1.11 Å", "log10_prefactor": 13.3}, {"step": "H2* → H2(g)", "times": "1/2", "rev-vdW-DF2": [0.05, 0.05, 11.7, 11.7, 11.6], "r²SCAN+rVV10": [0.04, 0.04, 11.8, 11.7, 11.6], "optB88-vdW": [0.06, 0.06, 11.6, 11.6, 11.5], "RPBE": [-0.01, 0.0, 12.3, 12.1, 12.0], "log10_prefactor": 12.1}, {"step": "Ru* → Ru(s)", "reaction_energy_eV": {"rev-vdW-DF2": -1.54, "r²SCAN+rVV10": -1.83, "optB88-vdW": -1.37, "RPBE": -1.11}}, {"step": "Ru(s) + Al* → RuAl(s)", "reaction_energy_eV": {"rev-vdW-DF2": -2.03, "r²SCAN+rVV10": -2.45, "optB88-vdW": -1.98, "RPBE": -2.0}}]}, {"dose": "Al(CH3)3", "sum": "17/7 Al(CH3)3(g) + cyclo[CCCHCHCH]* → 10/7 Al(CH3)2Cp(g) + Al* + 16/7 CH4(g)", "steps": [{"step": "Al(CH3)3(g) → Al(CH3)3*", "times": "17/7", "rev-vdW-DF2": [-1.49, 0.0, 5.0, 4.9, 4.9], "r²SCAN+rVV10": [-1.71, 0.0, 5.0, 4.9, 4.9], "optB88-vdW": [-1.47, 0.0, 5.0, 4.9, 4.9], "RPBE": [-0.55, 0.0, 4.2, 3.4, 2.9]}, {"step": "Al(CH3)3* → Al(CH3)2* + CH3*", "times": "17/7", "rev-vdW-DF2": [0.43, 0.95, 3.7, 5.4, 6.6], "r²SCAN+rVV10": [0.63, 1.13, 1.8, 3.8, 5.3], "optB88-vdW": [0.37, 0.91, 4.1, 5.8, 6.9], "RPBE": [0.24, 0.85, 4.7, 6.3, 7.3], "bonds_at_the_saddle": "Al–C 3.68 Å", "log10_prefactor": 13.7}, {"step": "Al(CH3)2* → Al(CH3)* + CH3*", "rev-vdW-DF2": [0.34, 0.6, 6.4, 7.4, 8.2], "r²SCAN+rVV10": [0.66, 0.93, 2.8, 4.5, 5.7], "optB88-vdW": [0.33, 0.55, 6.9, 7.9, 8.6], "RPBE": [0.27, 0.68, 5.5, 6.7, 7.6], "bonds_at_the_saddle": "Al–C 3.56 Å", "log10_prefactor": 12.7}, {"step": "Al(CH3)* → Al* + CH3*", "rev-vdW-DF2": [-0.21, 0.18, 10.7, 11.0, 11.3], "r²SCAN+rVV10": [-0.04, 0.4, 8.4, 9.1, 9.6], "optB88-vdW": [-0.28, 0.11, 11.5, 11.7, 11.8], "RPBE": [-0.32, 0.21, 10.4, 10.8, 11.1], "bonds_at_the_saddle": "Al–C 2.97 Å", "log10_prefactor": 12.7}, {"step": "CH3* → CH2* + H*", "times": "15/7", "rev-vdW-DF2": [0.78, 1.94, -7.1, -3.8, -1.4], "r²SCAN+rVV10": [1.02, 2.0, -7.7, -4.3, -1.8], "optB88-vdW": [0.7, 2.04, -8.2, -4.7, -2.2], "RPBE": [0.83, 2.09, -8.7, -5.1, -2.5], "bonds_at_the_saddle": "C–H 1.45 Å", "log10_prefactor": 13.3}, {"step": "CH2* → CH* + H*", "times": "15/7", "rev-vdW-DF2": [0.54, 1.45, -1.0, 1.5, 3.2], "r²SCAN+rVV10": [0.58, 1.44, -0.9, 1.5, 3.3], "optB88-vdW": [0.58, 1.54, -2.0, 0.7, 2.5], "RPBE": [0.6, 1.62, -2.8, 0.0, 2.0], "bonds_at_the_saddle": "C–H 1.90 Å", "log10_prefactor": 14.2}, {"step": "2 CH* → C2H2*", "times": "6/7", "rev-vdW-DF2": [-0.87, 0.91, 2.8, 4.5, 5.7], "r²SCAN+rVV10": [-0.76, 0.92, 2.6, 4.4, 5.6], "optB88-vdW": [-1.01, 0.93, 2.5, 4.3, 5.5], "RPBE": [-1.04, 1.05, 1.2, 3.2, 4.6], "bonds_at_the_saddle": "C–C 2.32 Å", "log10_prefactor": 12.5}, {"step": "C2H2* → CHC* + H*", "times": "6/7", "rev-vdW-DF2": [0.5, 1.02, 3.8, 5.4, 6.6], "r²SCAN+rVV10": [0.53, 0.88, 5.2, 6.7, 7.7], "optB88-vdW": [0.55, 1.16, 2.2, 4.2, 5.5], "RPBE": [0.64, 1.27, 1.1, 3.3, 4.8], "bonds_at_the_saddle": "C–H 1.79 Å", "log10_prefactor": 14.4}, {"step": "CHC* → C2* + H*", "times": "3/7", "rev-vdW-DF2": [0.29, 0.69, 6.6, 7.7, 8.4], "r²SCAN+rVV10": [0.27, 0.68, 6.6, 7.7, 8.5], "optB88-vdW": [0.2, 0.64, 7.1, 8.1, 8.8], "RPBE": [0.33, 0.81, 5.3, 6.6, 7.5], "bonds_at_the_saddle": "C–H 1.88 Å", "log10_prefactor": 13.7}, {"step": "CHC* + CH* → CHCHC*", "times": "3/7", "rev-vdW-DF2": [-1.02, 0.69, 5.4, 6.7, 7.6], "r²SCAN+rVV10": [-1.02, 0.65, 5.8, 7.0, 7.9], "optB88-vdW": [-1.08, 0.78, 4.4, 5.9, 6.9], "RPBE": [-1.0, 0.82, 4.0, 5.5, 6.6], "bonds_at_the_saddle": "C–C 2.24 Å", "log10_prefactor": 12.8}, {"step": "CHCHC* + H* → CHCHCH*", "times": "3/7", "rev-vdW-DF2": [-0.81, 0.74, 5.3, 6.6, 7.6], "r²SCAN+rVV10": [-0.97, 0.61, 6.6, 7.7, 8.5], "optB88-vdW": [-0.78, 0.84, 4.1, 5.7, 6.8], "RPBE": [-0.84, 0.86, 4.0, 5.6, 6.7], "bonds_at_the_saddle": "C–H 1.80 Å", "log10_prefactor": 13.1}, {"step": "CHCHCH* + C2* → CHCHCHCC*", "times": "3/7", "rev-vdW-DF2": [-0.32, 0.83, 3.6, 5.2, 6.2], "r²SCAN+rVV10": [-0.18, 0.92, 2.7, 4.4, 5.6], "optB88-vdW": [-0.24, 0.84, 3.5, 5.1, 6.2], "RPBE": [-0.28, 0.89, 3.0, 4.7, 5.8], "bonds_at_the_saddle": "C–C 2.31 Å", "log10_prefactor": 12.5}, {"step": "CHCHCHCC* → cyclo[CCCHCHCH]*", "times": "3/7", "rev-vdW-DF2": [-1.35, 0.46, 8.5, 9.4, 10.0], "r²SCAN+rVV10": [-1.55, 0.35, 9.7, 10.4, 10.8], "optB88-vdW": [-1.26, 0.51, 8.0, 8.9, 9.6], "RPBE": [-1.35, 0.45, 8.6, 9.4, 10.0], "bonds_at_the_saddle": "C–C 2.35 Å", "log10_prefactor": 13.4}, {"step": "cyclo[CCCHCHCH]* + H* → cyclo[CCHCHCHCH]*", "times": "10/7", "rev-vdW-DF2": [0.01, 1.64, -3.9, -0.9, 1.2], "r²SCAN+rVV10": [-0.02, 1.59, -3.4, -0.5, 1.6], "optB88-vdW": [0.06, 1.75, -5.1, -1.9, 0.4], "RPBE": [-0.09, 1.79, -5.5, -2.2, 0.1], "bonds_at_the_saddle": "C–H 1.83 Å", "log10_prefactor": 13.5}, {"step": "cyclo[CCHCHCHCH]* + H* → (Cp)*", "times": "10/7", "rev-vdW-DF2": [-0.4, 1.23, -0.2, 2.1, 3.7], "r²SCAN+rVV10": [-0.59, 1.09, 1.4, 3.4, 4.8], "optB88-vdW": [-0.32, 1.34, -1.3, 1.2, 2.9], "RPBE": [-0.44, 1.18, 0.4, 2.6, 4.1], "bonds_at_the_saddle": "C–H 1.29 Å", "log10_prefactor": 13.0}, {"step": "Al(CH3)2* + (Cp)* → Al(CH3)2(Cp)*", "times": "10/7", "rev-vdW-DF2": [-0.15, 0.04, 11.7, 11.7, 11.7], "r²SCAN+rVV10": [-0.13, 0.03, 11.8, 11.7, 11.7], "optB88-vdW": [-0.16, 0.05, 11.5, 11.5, 11.5], "RPBE": [0.16, 0.28, 9.1, 9.5, 9.8], "bonds_at_the_saddle": "Al–C 2.61 Å", "log10_prefactor": 12.0}, {"step": "Al(CH3)2(Cp)* → Al(CH3)2Cp(g)", "times": "10/7", "rev-vdW-DF2": [1.62, 1.62, 2.4, 5.5, 7.5], "r²SCAN+rVV10": [1.59, 1.59, 2.8, 5.7, 7.8], "optB88-vdW": [1.66, 1.66, 2.1, 5.1, 7.3], "RPBE": [0.22, 0.22, 13.0, 13.1, 13.1], "log10_prefactor": 19.7}, {"step": "CH3* + H* → CH4*", "times": "16/7", "rev-vdW-DF2": [-0.03, 1.46, -2.7, -0.1, 1.9], "r²SCAN+rVV10": [-0.25, 1.28, -0.8, 1.5, 3.2], "optB88-vdW": [0.07, 1.63, -4.5, -1.5, 0.6], "RPBE": [-0.14, 1.6, -4.2, -1.3, 0.8], "bonds_at_the_saddle": "C–H 1.52 Å", "log10_prefactor": 12.8}, {"step": "CH4* → CH4(g)", "times": "16/7", "rev-vdW-DF2": [0.12, 0.12, 11.4, 11.5, 11.4], "r²SCAN+rVV10": [0.13, 0.13, 11.3, 11.4, 11.4], "optB88-vdW": [0.15, 0.15, 11.1, 11.2, 11.2], "RPBE": [-0.04, 0.0, 13.0, 12.8, 12.6], "log10_prefactor": 12.5}]}]}, "competing_reactions": {"fastest_steps_of_each_reactant_and_ligand": {"RuCp2*": [{"step": "RuCp2* → RuCp2(g)", "rev-vdW-DF2": [0.54, 0.54, 10.8, 11.6, 12.1], "r²SCAN+rVV10": [0.59, 0.59, 10.2, 11.1, 11.7], "optB88-vdW": [0.62, 0.62, 9.9, 10.8, 11.5], "RPBE": [-0.17, 0.0, 13.0, 13.1, 13.1], "log10_prefactor": 16.3}, {"step": "RuCp2* → Ru(cyclo[CCHCHCHCH])(Cp)* + H*", "values": "as above"}, {"step": "RuCp2* → Ru(Cp)* + (Cp)*", "rev-vdW-DF2": [-1.9, 1.72, -4.8, -1.9, 0.1], "r²SCAN+rVV10": [-1.6, 1.97, -7.5, -4.1, -1.8], "optB88-vdW": [-1.99, 1.66, -4.1, -1.4, 0.6], "RPBE": [2.08, -8.6, -5.1, -2.5], "bonds_at_the_saddle": "Ru–C 2.24 Å", "log10_prefactor": 13.2}], "Al(CH3)3*": [{"step": "Al(CH3)3* → Al(CH3)3(g)", "rev-vdW-DF2": [1.49, 1.49, 3.7, 6.3, 8.1], "r²SCAN+rVV10": [1.71, 1.71, 1.4, 4.4, 6.5], "optB88-vdW": [1.47, 1.47, 3.9, 6.5, 8.2], "RPBE": [0.55, 0.55, 13.0, 13.1, 13.1], "log10_prefactor": 19.4}, {"step": "Al(CH3)3* → Al(CH3)2* + CH3*", "values": "as above"}], "(Cp)*": [{"step": "(Cp)* → cyclo[CCHCHCHCH]* + H*", "rev-vdW-DF2": [0.4, 1.64, -3.7, -0.9, 1.0], "r²SCAN+rVV10": [0.59, 1.67, -4.1, -1.3, 0.7], "optB88-vdW": [0.32, 1.67, -4.0, -1.2, 0.8], "RPBE": [0.44, 1.62, -3.6, -0.8, 1.1], "bonds_at_the_saddle": "C–H 1.29 Å", "log10_prefactor": 13.4}], "CH3*": [{"step": "CH3* → CH2* + H*", "values": "as above"}, {"step": "CH3* → CH3(g)", "rev-vdW-DF2": [2.35, 2.35, -8.4, -4.3, -1.4], "r²SCAN+rVV10": [2.12, 2.12, -5.9, -2.2, 0.3], "optB88-vdW": [2.38, 2.38, -8.7, -4.5, -1.6], "RPBE": [2.03, 2.03, -5.0, -1.5, 1.0], "log10_prefactor": 16.4}]}, "the_precursor_alone": {"about": "One dose and purge of the precursor on the clean face at 400 °C, in rev-vdW-DF2's simulation.", "gases_given_off_less_taken_up_per_nm2": {"RuCp2(g)": -0.1, "H2(g)": 0.097, "CpH(g)": 0.073}, "left_on_each_nm2": {"cyclo[CCCHCHCH]*": 0.13}, "one_of_its_routes": "RuCp2(g) → Ru(s) + CpH(g) + cyclo[CCCHCHCH]* + 1/2 H2(g)", "steps": [{"step": "RuCp2(g) → RuCp2*", "values": "as above"}, {"step": "RuCp2* → Ru(cyclo[CCHCHCHCH])(Cp)* + H*", "values": "as above"}, {"step": "Ru(cyclo[CCHCHCHCH])(Cp)* → Ru(Cp)* + cyclo[CCHCHCHCH]*", "values": "as above"}, {"step": "Ru(Cp)* → Ru* + (Cp)*", "values": "as above"}, {"step": "cyclo[CCHCHCHCH]* → cyclo[CCCHCHCH]* + H*", "values": "as above"}, {"step": "(Cp)* + H* → CpH*", "values": "as above"}, {"step": "CpH* → CpH(g)", "values": "as above"}, {"step": "2 H* → H2*", "times": "1/2", "values": "as above"}, {"step": "H2* → H2(g)", "times": "1/2", "values": "as above"}, {"step": "Ru* → Ru(s)", "values": "as above"}]}, "by_thermodynamics": {"about": "Each reactant's most favourable overall reaction by itself or with the film, whatever its rate, among the calculated solids and this network's gases, by rev-vdW-DF2's free energy at 300 °C.", "RuCp2": {"reaction": "RuCp2(g) → Ru(s) + 15/2 C(s) + 5/2 CH4(g)", "electronic energy, and free energy at 200, 300 and 400 °C with each gas at 1 bar, in eV": {"rev-vdW-DF2": [-4.56, -5.42, -5.58, -5.74], "r²SCAN+rVV10": [-4.64, -5.5, -5.66, -5.82], "optB88-vdW": [-4.73, -5.59, -5.76, -5.91], "RPBE": [-3.37, -4.23, -4.39, -4.54]}, "agreement": "The functionals agree on the sign at 300 °C, where they differ by up to 1.37 eV, or 26% of its mean size."}, "Al(CH3)3": {"reaction": "2 RuAl(s) + Al(CH3)3(g) → Ru2Al3(s) + 3/4 C(s) + 9/4 CH4(g)", "electronic energy, and free energy at 200, 300 and 400 °C with each gas at 1 bar, in eV": {"rev-vdW-DF2": [-2.11, -2.4, -2.47, -2.52], "r²SCAN+rVV10": [-2.29, -2.58, -2.64, -2.7], "optB88-vdW": [-1.95, -2.24, -2.3, -2.36], "RPBE": [-1.98, -2.27, -2.34, -2.4]}, "agreement": "The functionals agree on the sign at 300 °C, where they differ by up to 0.34 eV, or 14% of its mean size."}}, "decomposition_in_the_gas": {"method": "Single points in Gaussian bases in our DFT code, on PBE0-D3(BJ) structures, for the single steps that a search with the learned potential OrbMol-v2 found likeliest. Saddles have transition-state theory's rates, and bonds that break without one a ceiling, from rejoining at every collision. The rates are for 10 Pa of the vapour in 100 Pa of N2, and are forward ones alone, so less is lost where the products rejoin. Surfaces, chains and routes of several steps aren't counted, and can be far faster. Against 5 measured rates of silanes' and aluminium alkyls' eliminations at high pressure, the rates were off by a mean factor of 18.1 in ωB97M-V, 19.8 in PBE0-D3(BJ) and 86.0 in r²SCAN-D4. As free-energy barriers, in ωB97M-V, 8 differences between them of over 0.2 eV (0.68 on average) were 29% off, and 100% had the right sign. So ωB97M-V missed our pass mark (tenfold, with differences under 50% off and 85% right in sign). No transition metal's rate was checked, nor the slowing at low pressure. These rates aren't in the simulation.", "RuCp2": {"fastest_at_400_°C": "RuCp2 → Ru(cyclo[CCHCHCHCH])Cp + H", "log10 of a ceiling on the calculated channels' forward rate per second at 200, 300 and 400 °C": {"ωB97M-V": [-35.8, -26.4, -19.7], "PBE0-D3(BJ)": [-33.4, -24.4, -18.0], "r²SCAN-D4": [-32.1, -23.3, -17.1], "ωB97M(2)": [-35.1, -25.8, -19.2], "CCSD(T)": [-34.8, -25.5, -19.0]}}, "Al(CH3)3": {"fastest_at_400_°C": "Al(CH3)3 → Al(CH3)2 + CH3", "log10 of a ceiling on the calculated channels' forward rate per second at 200, 300 and 400 °C": {"ωB97M-V": [-21.6, -14.8, -9.9], "PBE0-D3(BJ)": [-18.9, -12.6, -8.1], "r²SCAN-D4": [-17.6, -11.4, -7.1], "ωB97M(2)": [-21.1, -14.3, -9.6], "CCSD(T)": [-20.3, -13.7, -9.0]}}}}, "simulated_growth": {"about": "Simulated every 25 °C. Growth is the metal's atoms a nm² in the last cycle, and counts from 0.15. It's unlimited, as in chemical vapour deposition, if it's over 30 or if a dose of the precursor by itself still deposits over a quarter as much after 200 to 1,900 s of it, on the shared steps, which lack any traps or routes that this cycle's add. That deposit may then still be changing, by tenfold or more. What one reactant deposits otherwise is named at about that share, and etching is a net loss of the metal. Such rates assume an endless supply of gas. Self-limited growth needn't be saturated, since the cycle may clear the residues that stop a reactant by itself. A window is where growth is self-limited, the metal's share of the deposit is within 9 at.% of the film's, the precursor doesn't go on depositing with its residues, and no foreign solid is named. One is named only if it's favoured at the end of every dose (in unlimited growth, of the precursor's), among the elements and the incomplete set of compounds, nearly all binary, that were calculated. The face also has to hold over one atom a nm² of each of its foreign elements, even if only in whole ligands, so a solid may be favoured within a window too. Of several, the one that gains most for each of its atoms is named, though another may be more stable. All four functionals put every checked deposition from a halide, a carbonyl or RuO4 too far uphill, by about half of its enthalpy's mean size, so a lack of growth, or etching, may be false even where they agree.", "doubt": "The precursor's carbon has no sink in the model's main runs, so any that stays shuts the face, and limits the growth by assumption. A lack of deposition by the precursor alone, or a window's upper end, is therefore no sign that it's stable. In the other limit, if its carbon can also become graphite with no barrier, which may be too easy, the precursor alone first goes on depositing at 525 °C in rev-vdW-DF2. Only bare C atoms and chains become graphite, so any other fragments can jam the face, and delay that by over 100 K.", "rev-vdW-DF2": {"outcomes": {"50 °C": "no growth of RuAl", "75 to 325 °C": "no growth of RuAl, with solid C favoured", "350 °C": "no growth of RuAl, with solid C favoured; the co-reactant by itself, from the clean face, goes on depositing its own metal", "375 to 550 °C": "the cycles deposit an excess of the co-reactant's metal, with solid C favoured; the co-reactant by itself, from the clean face, goes on depositing its own metal", "575 to 650 °C": "the cycles deposit an excess of the co-reactant's metal, off the film's composition, with solid C favoured; the co-reactant by itself, from the clean face, goes on depositing its own metal"}, "°C": [100, 150, 200, 250, 300, 350, 400], "Ru in a cycle": [0, 0, 0, 0, 0.009, 0, 0], "Al in a cycle": [0, 0, 0.011, 0, 0.057, 0.36, 3.6], "Ru from the precursor alone, with no sink for its carbon": [0, 0, 0.011, 0.01, 0.012, 0, 0], "Ru from the precursor alone, if its residues can form solids, and its carbon graphite, with no barrier": [0, 0, 0.011, 0.01, 0.012, 0, 0], "atoms from Al(CH3)3 alone, in one dose after a long exposure of the clean face": [0, 0, 0.0091, 0, 0.022, 0.37, 3.8], "still_changing_in_the_last_cycle": "225 and 325 to 350 °C", "C left in broken ligands by its first dose": [0, 0.011, 0.031, 0.075, 0.17, 0.35, 0.67], "at_350_°C_where_the_cycles_give_no_growth": {"left_on_each_nm2": {"Al*": 8.3, "cyclo[CCCHCHCH]*": 2.8}, "most_limiting_step": "The face is still slowly filling with C, of which the doses remove less than they bring."}}, "r²SCAN+rVV10": {"outcomes": {"50 to 75 °C": "no growth of RuAl", "100 to 250 °C": "no growth of RuAl, with solid C favoured", "275 to 300 °C": "no growth of RuAl, with solid C favoured; the co-reactant by itself, from the clean face, goes on depositing its own metal", "325 to 600 °C": "the cycles deposit an excess of the co-reactant's metal, with solid C favoured; the co-reactant by itself, from the clean face, goes on depositing its own metal", "625 to 650 °C": "the cycles deposit an excess of the co-reactant's metal, off the film's composition, with solid C favoured; the co-reactant by itself, from the clean face, goes on depositing its own metal"}, "°C": [100, 150, 200, 250, 300, 350, 400], "Ru in a cycle": [0, 0, 0, 0, 0.0098, 0, 0], "Al in a cycle": [0, 0, 0.007, 0.02, 0.78, 8.6, 67], "Ru from the precursor alone, with no sink for its carbon": [0, 0, 0, 0, 0.022, 0.014, 0], "Ru from the precursor alone, if its residues can form solids, and its carbon graphite, with no barrier": [0, 0, 0, 0, 0.022, 0.014, 0], "atoms from Al(CH3)3 alone, in one dose after a long exposure of the clean face": [0, 0, 0.0057, 0.021, 0.78, 8.6, 67], "still_changing_in_the_last_cycle": "250 and 350 °C", "C left in broken ligands by its first dose": [0, 0.0082, 0.024, 0.058, 0.11, 0.25, 0.49], "at_300_°C_where_the_cycles_give_no_growth": {"left_on_each_nm2": {"Al*": 5.9, "cyclo[CCCHCHCH]*": 1.2, "CH3*": 0.46}, "most_limiting_step": "The face is still slowly filling with C, of which the doses remove less than they bring."}}, "optB88-vdW": {"outcomes": {"50 to 75 °C": "no growth of RuAl", "100 to 325 °C": "no growth of RuAl, with solid C favoured", "350 to 375 °C": "no growth of RuAl, with solid C favoured; the co-reactant by itself, from the clean face, goes on depositing its own metal", "400 to 500 °C": "the cycles deposit an excess of the co-reactant's metal, with solid C favoured; the co-reactant by itself, from the clean face, goes on depositing its own metal", "525 to 650 °C": "the cycles deposit an excess of the co-reactant's metal, off the film's composition, with solid C favoured; the co-reactant by itself, from the clean face, goes on depositing its own metal"}, "°C": [100, 150, 200, 250, 300, 350, 400], "Ru in a cycle": [0, 0, 0, 0, 0.016, 0, 0], "Al in a cycle": [0, 0, 0.0089, 0, 0.057, 0.27, 2.8], "Ru from the precursor alone, with no sink for its carbon": [0, 0.017, 0.01, 0.022, 0, 0, 0], "Ru from the precursor alone, if its residues can form solids, and its carbon graphite, with no barrier": [0, 0.017, 0.01, 0.022, 0, 0, 0], "atoms from Al(CH3)3 alone, in one dose after a long exposure of the clean face": [0, 0, 0.0087, 0, 0.008, 0.3, 3.1], "still_changing_in_the_last_cycle": "325 to 350 °C", "C left in broken ligands by its first dose": [0.026, 0.071, 0.16, 0.34, 0.61, 1.0, 1.8], "at_375_°C_where_the_cycles_give_no_growth": {"left_on_each_nm2": {"Al*": 9.3, "cyclo[CCCHCHCH]*": 2.8}, "most_limiting_step": "cyclo[CCHCHCHCH]* + H* → (Cp)*, in the dose and purge of Al(CH3)3. Its barrier on the bare face is 1.34 eV. Made ten times faster both ways, it raises the growth a few cycles later from 8.3e-05 to 0.00015, the most of 30 tried that pile up no residue. Over the last 20 of 200 more cycles the mean growth is 0.00048 with that haste, and 6.9e-05 without."}}, "RPBE": {"outcomes": {"50 to 125 °C": "no growth of RuAl", "150 to 250 °C": "no growth of RuAl, with solid C favoured", "275 to 375 °C": "no growth of RuAl", "400 to 600 °C": "no growth of RuAl; the co-reactant by itself, from the clean face, goes on depositing its own metal", "625 to 650 °C": "the cycles deposit an excess of the co-reactant's metal; the co-reactant by itself, from the clean face, goes on depositing its own metal"}, "°C": [100, 150, 200, 250, 300, 350, 400], "Ru in a cycle": [0, 0, 0, 0, 0, 0, 0], "Al in a cycle": [0, 0, 0, 0.024, 0.06, 0.092, 0.12], "Ru from the precursor alone, with no sink for its carbon": [0, 0, 0, 0, 0, 0, 0], "Ru from the precursor alone, if its residues can form solids, and its carbon graphite, with no barrier": [0, 0, 0, 0, 0, 0, 0], "atoms from Al(CH3)3 alone, in one dose after a long exposure of the clean face": [0, 0, 0, 0.021, 0.059, 0.11, 0.18], "still_changing_in_the_last_cycle": "325 to 475 °C", "C left in broken ligands by its first dose": [0, 0, 0, 0, 0, 0, 0], "at_400_°C_where_the_cycles_give_no_growth": {"left_on_each_nm2": {"Al*": 4.2}}}, "rev-vdW-DF2, if every adsorbate crowds every other": {"50 °C": "no growth of RuAl", "75 to 325 °C": "no growth of RuAl, with solid C favoured", "350 °C": "no growth of RuAl, with solid C favoured; the co-reactant by itself, from the clean face, goes on depositing its own metal", "375 to 600 °C": "the cycles deposit an excess of the co-reactant's metal, with solid C favoured; the co-reactant by itself, from the clean face, goes on depositing its own metal", "625 to 650 °C": "the cycles deposit an excess of the co-reactant's metal; the co-reactant by itself, from the clean face, goes on depositing its own metal"}}, "one_simulated_cycle": {"about": "Cycle 87 of rev-vdW-DF2's simulation at 400 °C, on each nm². Only the largest amounts are given.", "doses": [{"dose": "RuCp2", "gases_given_off_less_taken_up": {}, "left_after_its_purge": {"Al*": 8.5, "cyclo[CCCHCHCH]*": 2.8}, "change_in_solids": {}}, {"dose": "Al(CH3)3", "gases_given_off_less_taken_up": {"CH3(g)": 11, "Al(CH3)3(g)": -3.6, "H2(g)": 0.042, "C2H2(g)": 0.027, "CH4(g)": 0.025}, "left_after_its_purge": {"Al*": 8.5, "cyclo[CCCHCHCH]*": 2.8}, "change_in_solids": {"Al(s)": 3.6}}]}, "simulated_window_up_to_400_°C": {"rev-vdW-DF2": "none", "r²SCAN+rVV10": "none", "optB88-vdW": "none", "RPBE": "none", "agreement": "No functional has one.", "rev-vdW-DF2, if every adsorbate crowds every other": "none"}}